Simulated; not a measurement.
{"formula": "GaAl3O6", "space_group": "P-1", "property": "Raman spectrum", "method": {"name": "harmonic modes at Γ, from force constants, Born charges and Raman tensors by perturbation theory in r²SCAN, with Placzek's formula for a powder's areas at 532 nm and 300 K, off resonance", "program": "The DFT code, with our own scripts for the modes, their symmetries and their areas", "known_error": "In our tests on 40 insulators, half of 110 measured Raman lines were met within 1.4%, and nine in ten within 7%; the line of largest area was the one that is measured strongest in 8 of 10 crystals (whose spectra we took from memory), and no efficiency was set against a measured one."}, "notes": ["Strongest means of largest area. Widths aren't calculated, and a narrow line may stand taller.", "Only a few kinds of bond are examined in naming a mode's motion, so it may also stretch others.", "The remaining notes are on the crystal's structure and ground state.", "The gap in r²SCAN is typically 20 to 30% too narrow, by our tests."], "values": {"lines_allowed_by_symmetry": 30, "strongest_line_cm-1": 821, "strongest_line_percent_of_area": 23, "strongest_line_efficiency_1e-9_per_cm_per_sr": 19, "total_efficiency_1e-9_per_cm_per_sr": 80, "lines": [{"frequency_cm-1": 145, "symmetry": "Ag", "area_percent_of_strongest": 3, "kinetic_energy_and_motion": "Ga 66%, O 18%, Al 16%"}, {"frequency_cm-1": 160, "symmetry": "Ag", "area_percent_of_strongest": 4, "kinetic_energy_and_motion": "Ga 71%, Al 16%"}, {"frequency_cm-1": 188, "symmetry": "Ag", "area_percent_of_strongest": 3, "kinetic_energy_and_motion": "Ga 79%"}, {"frequency_cm-1": 234, "symmetry": "Ag", "area_percent_of_strongest": 9, "kinetic_energy_and_motion": "Al 60%, O 34%"}, {"frequency_cm-1": 237, "symmetry": "Ag", "area_percent_of_strongest": 12, "kinetic_energy_and_motion": "Al 59%, O 36%"}, {"frequency_cm-1": 252, "symmetry": "Ag", "area_percent_of_strongest": 53, "kinetic_energy_and_motion": "O 68%, Al 32%"}, {"frequency_cm-1": 281, "symmetry": "Ag", "area_percent_of_strongest": 3, "kinetic_energy_and_motion": "Al 68%, O 31%"}, {"frequency_cm-1": 300, "symmetry": "Ag", "area_percent_of_strongest": 2, "kinetic_energy_and_motion": "Al 74%, O 24%"}, {"frequency_cm-1": 332, "symmetry": "Ag", "area_percent_of_strongest": 2, "kinetic_energy_and_motion": "O 55%, Al 42%"}, {"frequency_cm-1": 343, "symmetry": "Ag", "area_percent_of_strongest": 9, "kinetic_energy_and_motion": "O 63%, Al 35%"}, {"frequency_cm-1": 380, "symmetry": "Ag", "area_percent_of_strongest": "<1", "kinetic_energy_and_motion": "O 90%"}, {"frequency_cm-1": 400, "symmetry": "Ag", "area_percent_of_strongest": 4, "kinetic_energy_and_motion": "O 95%"}, {"frequency_cm-1": 426, "symmetry": "Ag", "area_percent_of_strongest": 7, "kinetic_energy_and_motion": "O 65%, Al 30%"}, {"frequency_cm-1": 435, "symmetry": "Ag", "area_percent_of_strongest": 41, "kinetic_energy_and_motion": "O 68%, Al 30%"}, {"frequency_cm-1": 456, "symmetry": "Ag", "area_percent_of_strongest": 5, "kinetic_energy_and_motion": "O 60%, Al 38%"}, {"frequency_cm-1": 483, "symmetry": "Ag", "area_percent_of_strongest": 6, "kinetic_energy_and_motion": "O 77%, Al 17%"}, {"frequency_cm-1": 523, "symmetry": "Ag", "area_percent_of_strongest": 4, "kinetic_energy_and_motion": "O 76%, Al 20%; stretches Al–O"}, {"frequency_cm-1": 529, "symmetry": "Ag", "area_percent_of_strongest": 3, "kinetic_energy_and_motion": "O 68%, Al 29%; stretches Al–O"}, {"frequency_cm-1": 556, "symmetry": "Ag", "area_percent_of_strongest": 7, "kinetic_energy_and_motion": "Al 53%, O 46%"}, {"frequency_cm-1": 574, "symmetry": "Ag", "area_percent_of_strongest": 12, "kinetic_energy_and_motion": "Al 57%, O 37%"}, {"frequency_cm-1": 585, "symmetry": "Ag", "area_percent_of_strongest": 5, "kinetic_energy_and_motion": "Al 67%, O 29%"}, {"frequency_cm-1": 624, "symmetry": "Ag", "area_percent_of_strongest": 2, "kinetic_energy_and_motion": "O 83%, Al 16%; stretches Al–O"}, {"frequency_cm-1": 662, "symmetry": "Ag", "area_percent_of_strongest": 16, "kinetic_energy_and_motion": "O 85%; stretches Ga–O and Al–O"}, {"frequency_cm-1": 673, "symmetry": "Ag", "area_percent_of_strongest": 26, "kinetic_energy_and_motion": "O 85%; stretches Ga–O and Al–O"}, {"frequency_cm-1": 694, "symmetry": "Ag", "area_percent_of_strongest": 23, "kinetic_energy_and_motion": "O 88%; stretches Ga–O and Al–O"}, {"frequency_cm-1": 726, "symmetry": "Ag", "area_percent_of_strongest": 27, "kinetic_energy_and_motion": "O 77%, Al 21%; stretches Al–O"}, {"frequency_cm-1": 765, "symmetry": "Ag", "area_percent_of_strongest": 26, "kinetic_energy_and_motion": "O 75%, Al 25%; stretches Al–O"}, {"frequency_cm-1": 772, "symmetry": "Ag", "area_percent_of_strongest": 11, "kinetic_energy_and_motion": "O 64%, Al 35%; stretches Al–O"}, {"frequency_cm-1": 777, "symmetry": "Ag", "area_percent_of_strongest": 3, "kinetic_energy_and_motion": "O 94%; stretches Al–O"}, {"frequency_cm-1": 821, "symmetry": "Ag", "area_percent_of_strongest": 100, "kinetic_energy_and_motion": "O 87%; stretches Al–O"}], "optical_modes_by_where_symmetry_allows_them": {"Raman": "30Ag", "infrared": "27Au"}, "mean_electronic_permittivity": 3.15}, "structure": {"cell": {"a": 5.67, "b": 5.864, "c": 6.13, "alpha": 76.17, "beta": 76.28, "gamma": 89.99}, "sites": [["Ga", "2i", 0.2041, 0.2051, 0.181], ["Al", "2i", 0.2035, 0.7043, 0.1822], ["Al", "2i", 0.3173, 0.0799, 0.6822], ["Al", "2i", 0.3179, 0.579, 0.6813], ["O", "2i", 0.1093, 0.3299, 0.6803], ["O", "2i", 0.1165, 0.8329, 0.6678], ["O", "2i", 0.2577, 0.5078, 0.003], ["O", "2i", 0.2586, 0.9907, 0.0034], ["O", "2i", 0.433, 0.6613, 0.3453], ["O", "2i", 0.4389, 0.1643, 0.3518]], "relaxed_in": "r²SCAN", "starting_structure": "an ordered model of a disordered alloy, made by putting other elements into a structure from the Materials Project or the Crystallography Open Database and relaxing it with the learned potential PET-OMat"}, "ground_state": {"method": "r²SCAN", "program": "dft", "energy_above_hull_meV_per_atom": 12, "magnetic_order": "none"}, "notes_on_the_results": {"notes": ["In the vibration at 821 cm⁻¹, with the largest move of an atom taken as 0.1 Å, the first-order changes of length include −0.07 to +0.12 Å for Al–O (1.75 to 2.03 Å long, and changing most at 1.80) and +0.02 to +0.10 Å for Ga–O (1.82 to 1.86 Å long, and changing most at 1.86).", "A separate calculation of its harmonic spectrum, by frozen waves, found no imaginary mode at its own wavevectors."]}, "run_times": {"this_property": ["r²SCAN DFPT Γ-point phonons, permittivity and Born charges with their ground state (20 atoms, 48 k-points, further k-points of its own for the field's response): 4 s on one H100 GPU.", "r²SCAN DFPT Raman tensors and χ⁽²⁾ with their ground state (20 atoms, 3×3×3 k-mesh, 4×4×4 k-mesh for the density and further k-points of its own for the field's response): 1.7 min on 16 vCPUs (AMD EPYC).", "Together these used 27 vCPU-minutes and 4 s of an H100."]}}